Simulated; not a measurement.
{"formula": "Na2BaRuF8", "space_group": "P2/m", "property": "magnetic ground state among collinear orders", "method": {"name": "r²SCAN", "program": "dft", "known_error": "On insulators without a U in our tests, it told rightly whether a magnet has a net moment or is an antiferromagnet in 124 of 135, missed measured ordered moments by 0.4 μB on average, and gave an order to 9 of 22 that really have none. Its competing phases and elements may have used any of our builds. Put on one zero, their energies agreed within 0.13 meV per atom in nine of ten, but about one magnetic run in fifty ended in another state."}, "notes": ["The moments are spins alone, and a site's is that within a sphere whose radius is about 0.4 of its atom's shortest bond. That holds only a third to three quarters of a 4d or 5d ion's spin.", "A label such as F2 counts that element's sites, in the structure's order."], "caution": "Some of these results are doubtful; see the notes after them.", "values": {"magnetic_order": "antiferromagnetic", "kind_of_order_is_decided_in_this_method": false, "net_moment_μB_per_formula_unit": 0.0, "site_moments_μB": {"Ru": [1.16, -1.16], "F2": [0.11, -0.11]}, "list_of_orders": [{"order": "the ground state's order (spins opposed in all of the Ru–Ru pairs at 4.49 Å, all at 5.46 Å and none at 7.57 Å)", "energy_meV_per_magnetic_atom": -0.9}, {"order": "spins opposed in all of the Ru–Ru pairs at 4.49 Å, all at 5.46 Å and all at 7.57 Å", "energy_meV_per_magnetic_atom": -0.9}, {"order": "spins opposed in all of the Ru–Ru pairs at 4.49 Å, none at 5.46 Å and none at 7.57 Å", "energy_meV_per_magnetic_atom": -0.7}, {"order": "spins opposed in all of the Ru–Ru pairs at 4.49 Å, none at 5.46 Å and all at 7.57 Å", "energy_meV_per_magnetic_atom": -0.7}, {"order": "parallel spins", "energy_meV_per_magnetic_atom": 0}]}, "structure": {"cell": {"a": 4.493, "b": 7.572, "c": 5.458, "beta": 90.29}, "sites": [["Na", "2i", 0, 0.2461, 0], ["Ba", "1g", 0.5, 0, 0.5], ["Ru", "1h", 0.5, 0.5, 0.5], ["F", "2m", 0.0295, 0, 0.7587], ["F", "2n", 0.171, 0.5, 0.7134], ["F", "4o", 0.3542, 0.3109, 0.2872]], "relaxed_in": "r²SCAN", "starting_structure": "a calculated one from the Alexandria database"}, "ground_state": {"method": "r²SCAN", "program": "dft", "energy_above_hull_meV_per_atom": 73}, "notes_on_the_results": {"notes": ["By their coarse meshes of k-points, the list's energies can be several meV off.", "The lowest orders that were compared lie within 1 meV per magnetic atom of each other, so in this method the crystal would order only below about 10 K, if at all, unless other pairs of spins couple more strongly.", "The magnetic order is undecided, since the lowest states are too close to rank with confidence. One of them has a net moment of 2.0 μB per formula unit, and the values are for another. Spins are opposed in all of the Ru–Ru pairs at 4.49 Å and in all at 5.46 Å. The spins form alternating (1 0 −1) layers, 3.5 Å apart.", "This is the lowest state found from nine collinear starts. The list's distances and energies, per Ru, are from rougher runs with fewer k-points, on the structure relaxed from parallel spins. With the full k-points, and relaxed only where that promised a gain, this state lies 0.9 meV per Ru below parallel spins. Relaxing this order promised next to no gain, so its structure is the one to which the parallel start relaxed. The gap depends on the order: in r²SCAN and on the same k-points, another state, with a net moment of 2.0 μB per formula unit, has a gap that is 0.07 eV narrower. The list leaves out further states, from −0.2 up.", "Without a U, the gap in r²SCAN of a compound with moments on an open d shell can be several times too narrow.", "The ground state leaves out spin–orbit coupling, which is strong on Ru, and can change or remove the moments, and with them the order and any gap."]}}